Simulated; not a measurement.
{"formula": "C16H17NO5", "space_group": "P-1", "property": "Bader charges", "method": {"name": "r²SCAN+rVV10, with Bader's analysis of the density", "program": "our DFT code", "known_error": "In our tests on over 100 crystals, our DFT code's and VASP's mean charges of an element differed by 0.01 e in the median, and by about 0.3 e at most, in perchlorates, where our DFT code's match a calculation with all the electrons."}, "notes": ["Sites are numbered by element in the order of the structure's list, and are given only where an element's atoms differ by 0.05 e or more.", "A Bader charge is not an oxidation state: in a salt it's usually smaller, and in an alloy it also counts how the atoms share the space.", "Our own script averages the atoms' charges, and gives any maximum of the density on a bond between two like atoms of a non-metal or metalloid to those atoms.", "The remaining notes are on the crystal's structure and ground state.", "In a crystal of molecules, the gap in r²SCAN+rVV10 was typically 35 to 45% narrower than by G₀W₀ in our tests."], "structure": {"cell": {"a": 3.802, "b": 9.329, "c": 19.403, "alpha": 89.72, "beta": 80.72, "gamma": 88.41}, "sites": [["C", "2i", 0.0472, 0.3891, 0.1659], ["C", "2i", 0.0134, 0.6016, 0.9023], ["C", "2i", 0.0175, 0.7385, 0.7976], ["C", "2i", 0.1445, 0.7189, 0.9337], ["C", "2i", 0.1433, 0.8562, 0.8282], ["C", "2i", 0.2076, 0.1802, 0.5144], ["C", "2i", 0.2118, 0.3286, 0.5162], ["C", "2i", 0.2104, 0.8463, 0.8965], ["C", "2i", 0.3065, 0.1025, 0.5695], ["C", "2i", 0.3274, 0.8155, 0.0358], ["C", "2i", 0.3151, 0.3955, 0.573], ["C", "2i", 0.3598, 0.7657, 0.1086], ["C", "2i", 0.455, 0.5857, 0.3175], ["C", "2i", 0.4644, 0.9388, 0.3216], ["C", "2i", 0.4189, 0.1672, 0.6267], ["C", "2i", 0.4234, 0.3192, 0.6285], ["H", "2i", 0.0411, 0.4955, 0.0674], ["H", "2i", 0.148, 0.4799, 0.1907], ["H", "2i", 0.1702, 0.3442, 0.289], ["H", "2i", 0.2175, 0.1667, 0.2843], ["H", "2i", 0.1319, 0.1254, 0.4701], ["H", "2i", 0.1004, 0.7384, 0.1378], ["H", "2i", 0.1381, 0.3916, 0.4735], ["H", "2i", 0.1842, 0.7614, 0.6918], ["H", "2i", 0.1418, 0.908, 0.037], ["H", "2i", 0.1922, 0.9553, 0.7993], ["H", "2i", 0.3502, 0.7613, 0.264], ["H", "2i", 0.3056, 0.9867, 0.5692], ["H", "2i", 0.32, 0.9369, 0.9194], ["H", "2i", 0.3201, 0.5112, 0.5755], ["H", "2i", 0.4146, 0.1534, 0.9933], ["H", "2i", 0.4655, 0.8503, 0.1373], ["H", "2i", 0.5375, 0.6714, 0.1068], ["O", "2i", 0.1971, 0.6989, 0.0007], ["O", "2i", 0.3505, 0.641, 0.263], ["O", "2i", 0.3479, 0.8957, 0.2675], ["O", "2i", 0.4535, 0.454, 0.327], ["O", "2i", 0.481, 0.0697, 0.3342], ["N", "2i", -0.0486, 0.7473, 0.7256]], "relaxed_in": "r²SCAN+rVV10", "starting_structure": "a measured one from the Crystallography Open Database"}, "values": {"mean_charges_e": {"C": 0.28, "H": 0.17, "O": -1.24, "N": -1.19}, "charges_of_unlike_sites_e": {"C1": -0.01, "C2": 0.0, "C3": 0.25, "C4": 0.51, "C5": -0.01, "C6": -0.03, "C7": -0.03, "C8": -0.02, "C9": -0.03, "C10": 0.48, "C11": -0.03, "C12": -0.01, "C13": 1.71, "C14": 1.72, "C15": -0.03, "C16": -0.03, "H1": 0.1, "H2": 0.11, "H3": 0.52, "H4": 0.52, "H5": 0.07, "H6": 0.03, "H7": 0.06, "H8": 0.49, "H9": 0.01, "H10": 0.1, "H11": 0.66, "H12": 0.09, "H13": 0.04, "H14": 0.09, "H15": 0.02, "H16": 0.04, "H17": 0.04, "O1": -1.16, "O2": -1.25, "O3": -1.26, "O4": -1.27, "O5": -1.27}, "mean_basin_volumes_Å3": {"C": 9.4, "H": 5.2, "O": 16.3, "N": 12.7}}, "ground_state": {"method": "r²SCAN+rVV10", "program": "our DFT code", "energy_above_hull_meV_per_atom": 167, "magnetic_order": "none"}, "notes_on_the_results": {"notes": ["The remaining notes are on the crystal's structure and ground state.", "Its volume ends 7% smaller than in the measured structure from which it began. The calculation leaves out thermal and zero-point expansion."]}, "run_times": {"this_property": ["Our DFT code, r²SCAN+rVV10 single point with Bader charges (78 atoms, 56 k-points): 60 s on 16 vCPUs (AMD EPYC)."]}}